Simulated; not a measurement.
{"formula": "CrWO3", "space_group": "P2_1/c", "property": "infrared spectrum", "method": {"name": "r²SCAN+U (U = 1 eV on Cr and 3 eV on W), from the harmonic vibrations at Γ and the Born charges, with those charges from Berry phases, and with the electronic permittivity in HSE06", "program": "dft", "known_error": "In our tests of r²SCAN on 200 measured infrared and Raman lines of 41 crystals, half of the frequencies were within 1.6% and nine in ten within 7%, soft ones worst, but no intensity was compared with a measurement; none of those tests was on a magnet."}, "notes": ["In our tests HSE06's electronic permittivity was 5% below the measured one in MnO, and 7 to 25% below PBEsol+U's in four oxides.", "By symmetry, the optical modes are 15Ag + 15Bg, seen in Raman spectra alone; and 14Au + 13Bu, seen in infrared spectra alone.", "Only a few kinds of bond are examined in naming a mode's motion, so it may also stretch others.", "The lines are at their harmonic, transverse frequencies. Stability away from Γ wasn't calculated. Intensities are areas, averaged over directions and for a mole of the formula as it's written. A relative one has the largest as 100, and is null where symmetry forbids the line. Brackets give the direction of the field that is absorbed. Only the main shares of the kinetic energy are given.", "The values leave out spin–orbit coupling.", "The remaining notes are on the crystal's structure and ground state.", "The gap in r²SCAN+U may be too narrow, but a U on Mo or W can also open a gap in a crystal that is really a metal.", "The magnetic orders were compared without spin–orbit coupling, which is strong on W, and can change which is lowest.", "r²SCAN+U can choose the wrong magnetic order, or give one to a crystal that really has none."], "caution": "Some of these results are doubtful; see the notes after them.", "values": {"infrared_active_lines": 27, "strongest_line_cm-1": 448, "its_intensity_km_per_mol": 629, "total_intensity_km_per_mol": 3823, "highest_polar_longitudinal_frequency_cm-1": 702, "lines": [{"frequency_cm-1": 92, "symmetry": "Bg", "relative_intensity": null, "raman_active": true, "kinetic_energy": "W 86%"}, {"frequency_cm-1": 108, "symmetry": "Ag", "relative_intensity": null, "raman_active": true, "kinetic_energy": "W 91%"}, {"frequency_cm-1": 122, "symmetry": "Ag", "relative_intensity": null, "raman_active": true, "kinetic_energy": "W 91%"}, {"frequency_cm-1": 137, "symmetry": "Au (∥ b)", "relative_intensity": 0, "raman_active": false, "kinetic_energy": "W 55%, Cr 32%"}, {"frequency_cm-1": 148, "symmetry": "Ag", "relative_intensity": null, "raman_active": true, "kinetic_energy": "W 76%, Cr 17%"}, {"frequency_cm-1": 150, "symmetry": "Bu (⊥ b)", "relative_intensity": 0, "raman_active": false, "kinetic_energy": "W 65%, Cr 25%"}, {"frequency_cm-1": 157, "symmetry": "Bg", "relative_intensity": null, "raman_active": true, "kinetic_energy": "W 82%"}, {"frequency_cm-1": 171, "symmetry": "Au (∥ b)", "relative_intensity": 0, "raman_active": false, "kinetic_energy": "W 84%"}, {"frequency_cm-1": 171, "symmetry": "Bg", "relative_intensity": null, "raman_active": true, "kinetic_energy": "W 87%"}, {"frequency_cm-1": 183, "symmetry": "Au (∥ b)", "relative_intensity": 0, "raman_active": false, "kinetic_energy": "O 67%, W 23%"}, {"frequency_cm-1": 193, "symmetry": "Bu (⊥ b)", "relative_intensity": 2, "raman_active": false, "kinetic_energy": "O 43%, W 33%, Cr 24%"}, {"frequency_cm-1": 208, "symmetry": "Ag", "relative_intensity": null, "raman_active": true, "kinetic_energy": "Cr 75%, O 21%"}, {"frequency_cm-1": 211, "symmetry": "Bu (⊥ b)", "relative_intensity": 7, "raman_active": false, "kinetic_energy": "O 51%, Cr 42%"}, {"frequency_cm-1": 217, "symmetry": "Bg", "relative_intensity": null, "raman_active": true, "kinetic_energy": "Cr 59%, O 35%"}, {"frequency_cm-1": 229, "symmetry": "Au (∥ b)", "relative_intensity": 3, "raman_active": false, "kinetic_energy": "Cr 54%, O 29%, W 17%"}, {"frequency_cm-1": 231, "symmetry": "Bu (⊥ b)", "relative_intensity": 1, "raman_active": false, "kinetic_energy": "Cr 59%, O 23%, W 18%"}, {"frequency_cm-1": 249, "symmetry": "Ag", "relative_intensity": null, "raman_active": true, "kinetic_energy": "Cr 52%, O 46%"}, {"frequency_cm-1": 260, "symmetry": "Au (∥ b)", "relative_intensity": 4, "raman_active": false, "kinetic_energy": "O 48%, Cr 32%, W 20%"}, {"frequency_cm-1": 264, "symmetry": "Au (∥ b)", "relative_intensity": 1, "raman_active": false, "kinetic_energy": "Cr 51%, W 25%, O 24%"}, {"frequency_cm-1": 271, "symmetry": "Bg", "relative_intensity": null, "raman_active": true, "kinetic_energy": "Cr 60%, O 37%", "motion": "stretches Cr–O"}, {"frequency_cm-1": 274, "symmetry": "Bu (⊥ b)", "relative_intensity": 6, "raman_active": false, "kinetic_energy": "O 38%, W 33%, Cr 28%"}, {"frequency_cm-1": 287, "symmetry": "Bg", "relative_intensity": null, "raman_active": true, "kinetic_energy": "Cr 61%, O 31%"}, {"frequency_cm-1": 288, "symmetry": "Ag", "relative_intensity": null, "raman_active": true, "kinetic_energy": "Cr 48%, O 37%"}, {"frequency_cm-1": 325, "symmetry": "Ag", "relative_intensity": null, "raman_active": true, "kinetic_energy": "Cr 60%, O 32%"}, {"frequency_cm-1": 326, "symmetry": "Bu (⊥ b)", "relative_intensity": 45, "raman_active": false, "kinetic_energy": "O 81%, Cr 18%", "motion": "stretches Cr–O"}, {"frequency_cm-1": 345, "symmetry": "Ag", "relative_intensity": null, "raman_active": true, "kinetic_energy": "O 90%", "motion": "stretches Cr–O"}, {"frequency_cm-1": 350, "symmetry": "Bg", "relative_intensity": null, "raman_active": true, "kinetic_energy": "Cr 52%, O 38%"}, {"frequency_cm-1": 366, "symmetry": "Bg", "relative_intensity": null, "raman_active": true, "kinetic_energy": "O 93%", "motion": "stretches Cr–O"}, {"frequency_cm-1": 366, "symmetry": "Au (∥ b)", "relative_intensity": 14, "raman_active": false, "kinetic_energy": "O 86%", "motion": "stretches Cr–O"}, {"frequency_cm-1": 380, "symmetry": "Au (∥ b)", "relative_intensity": 2, "raman_active": false, "kinetic_energy": "O 58%, Cr 38%", "motion": "stretches Cr–O"}, {"frequency_cm-1": 391, "symmetry": "Bu (⊥ b)", "relative_intensity": 15, "raman_active": false, "kinetic_energy": "O 78%, Cr 21%", "motion": "stretches Cr–O"}, {"frequency_cm-1": 397, "symmetry": "Bg", "relative_intensity": null, "raman_active": true, "kinetic_energy": "O 87%", "motion": "stretches Cr–O"}, {"frequency_cm-1": 398, "symmetry": "Ag", "relative_intensity": null, "raman_active": true, "kinetic_energy": "O 94%", "motion": "stretches Cr–O"}, {"frequency_cm-1": 448, "symmetry": "Bu (⊥ b)", "relative_intensity": 100, "raman_active": false, "kinetic_energy": "O 90%", "motion": "stretches W–O"}, {"frequency_cm-1": 454, "symmetry": "Ag", "relative_intensity": null, "raman_active": true, "kinetic_energy": "O 95%", "motion": "stretches Cr–O and W–O"}, {"frequency_cm-1": 455, "symmetry": "Bg", "relative_intensity": null, "raman_active": true, "kinetic_energy": "O 86%", "motion": "stretches W–O"}, {"frequency_cm-1": 455, "symmetry": "Au (∥ b)", "relative_intensity": 37, "raman_active": false, "kinetic_energy": "O 94%", "motion": "stretches W–O"}, {"frequency_cm-1": 456, "symmetry": "Ag", "relative_intensity": null, "raman_active": true, "kinetic_energy": "O 97%", "motion": "stretches W–O"}, {"frequency_cm-1": 478, "symmetry": "Bu (⊥ b)", "relative_intensity": 34, "raman_active": false, "kinetic_energy": "O 88%", "motion": "stretches Cr–O"}, {"frequency_cm-1": 488, "symmetry": "Au (∥ b)", "relative_intensity": 11, "raman_active": false, "kinetic_energy": "O 88%", "motion": "stretches Cr–O"}, {"frequency_cm-1": 489, "symmetry": "Bg", "relative_intensity": null, "raman_active": true, "kinetic_energy": "O 92%", "motion": "stretches Cr–O"}, {"frequency_cm-1": 517, "symmetry": "Ag", "relative_intensity": null, "raman_active": true, "kinetic_energy": "O 93%", "motion": "stretches W–O"}, {"frequency_cm-1": 518, "symmetry": "Bu (⊥ b)", "relative_intensity": 47, "raman_active": false, "kinetic_energy": "O 90%", "motion": "stretches W–O"}, {"frequency_cm-1": 527, "symmetry": "Au (∥ b)", "relative_intensity": 32, "raman_active": false, "kinetic_energy": "O 88%", "motion": "stretches Cr–O and W–O"}, {"frequency_cm-1": 541, "symmetry": "Bg", "relative_intensity": null, "raman_active": true, "kinetic_energy": "O 90%", "motion": "stretches Cr–O and W–O"}, {"frequency_cm-1": 552, "symmetry": "Ag", "relative_intensity": null, "raman_active": true, "kinetic_energy": "O 86%", "motion": "stretches Cr–O and W–O"}, {"frequency_cm-1": 556, "symmetry": "Au (∥ b)", "relative_intensity": 57, "raman_active": false, "kinetic_energy": "O 89%", "motion": "stretches Cr–O and W–O"}, {"frequency_cm-1": 563, "symmetry": "Bu (⊥ b)", "relative_intensity": 66, "raman_active": false, "kinetic_energy": "O 86%", "motion": "stretches Cr–O and W–O"}, {"frequency_cm-1": 573, "symmetry": "Ag", "relative_intensity": null, "raman_active": true, "kinetic_energy": "O 92%", "motion": "stretches Cr–O and W–O"}, {"frequency_cm-1": 576, "symmetry": "Bu (⊥ b)", "relative_intensity": 20, "raman_active": false, "kinetic_energy": "O 91%", "motion": "stretches Cr–O and W–O"}, {"frequency_cm-1": 590, "symmetry": "Bg", "relative_intensity": null, "raman_active": true, "kinetic_energy": "O 89%", "motion": "stretches Cr–O"}, {"frequency_cm-1": 622, "symmetry": "Bg", "relative_intensity": null, "raman_active": true, "kinetic_energy": "O 98%", "motion": "stretches W–O"}, {"frequency_cm-1": 641, "symmetry": "Ag", "relative_intensity": null, "raman_active": true, "kinetic_energy": "O 96%", "motion": "stretches W–O"}, {"frequency_cm-1": 642, "symmetry": "Au (∥ b)", "relative_intensity": 12, "raman_active": false, "kinetic_energy": "O 95%", "motion": "stretches W–O"}, {"frequency_cm-1": 647, "symmetry": "Bg", "relative_intensity": null, "raman_active": true, "kinetic_energy": "O 98%", "motion": "stretches W–O"}, {"frequency_cm-1": 647, "symmetry": "Bu (⊥ b)", "relative_intensity": 88, "raman_active": false, "kinetic_energy": "O 98%", "motion": "stretches W–O"}, {"frequency_cm-1": 654, "symmetry": "Au (∥ b)", "relative_intensity": 4, "raman_active": false, "kinetic_energy": "O 94%", "motion": "stretches W–O"}]}, "structure": {"cell": {"a": 5.696, "b": 5.308, "c": 7.491, "beta": 97.8}, "sites": [["Cr", "4e", 0.1031, 0.2483, 0.0734], ["W", "4e", 0.283, 0.7411, 0.2625], ["O", "4e", 0.0685, 0.0749, 0.3329], ["O", "4e", 0.2246, 0.579, 0.5112], ["O", "4e", 0.3951, 0.091, 0.6663]], "relaxed_in": "r²SCAN+U (U = 1 eV on Cr and 3 eV on W)", "starting_structure": "a calculated one from the Open Quantum Materials Database"}, "ground_state": {"method": "r²SCAN+U", "program": "dft", "energy_above_hull_meV_per_atom": 266, "magnetic_order": "antiferromagnetic"}, "notes_on_the_results": {"notes": ["The second strongest line, at 647 cm⁻¹, is 88% as strong as the strongest, so a small error could make them change places.", "The Born charges, as means over directions and each element's atoms, are 3.48 for Cr, 2.94 for W and −2.14 for O. A line's dipole needn't follow from the mean Born charges, since their principal values run from −3.90 to −0.78 for O.", "The remaining notes are on the crystal's structure and ground state.", "The crystal's relaxation began in space group R-3c with 10 atoms in the primitive cell, and didn't keep that symmetry.", "The lowest calculated mixture of competing phases rests on the fitted energy of W, with which that metal's compounds are usually off by 0.1 eV for each of its atoms, and seldom by over 0.3. Alloys and other metal-rich compounds of W are left out in r²SCAN+U, and one of them might lower the mixture.", "Against the structure on which the magnetic orders were first compared, the lowest one's relaxation strains the crystal by up to 6.2% and shifts atoms by up to 1.07 Å."]}, "run_times": {"this_property": ["r²SCAN+U finite-difference Γ-point phonons with their ground state (40 atoms, 60 k-points, spin-polarised): 31 min on 16 vCPUs (AMD EPYC).", "r²SCAN+U single point with Berry-phase polarisation, 31 runs (40 atoms, 140 k-points, spin-polarised): 43 s to 3.9 min each on 16 vCPUs (AMD EPYC), summing to 96 min.", "HSE06 single point (40 atoms, 18 k-points, spin-polarised): 65 s on 16 vCPUs (AMD EPYC).", "HSE06 DFPT permittivity and Born charges with their ground state (40 atoms, 18 k-points, further k-points of its own for the field's response, spin-polarised): 12 min on 32 vCPUs (AMD EPYC).", "Together these used 41 vCPU-hours."]}}